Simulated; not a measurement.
{"formula": "Ti3SiC2", "space_group": "P6_3/mmc", "property": "relaxed structure and ground state", "method": {"name": "OFR2", "program": "VASP 6.6.1", "in_general": "The crystal is relaxed with density functional theory in VASP, a plane-wave PAW code, using OFR2, a meta-GGA functional that takes the density's Laplacian in place of the orbitals' kinetic energy, with spin. DFT starts from a learned potential's guess (PET-MAD or PET-OMat) where that lies near the starting structure, and from the starting structure too where the guess goes far. A few collinear magnetic orders are tried wherever a moment survives, and the relaxation keeps the starting symmetry unless such an order lowers it. All this is at 0 K, for perfectly ordered crystals, without zero-point energy, spin–orbit coupling, a Hubbard U or long-range dispersion forces. VASP gives the energies, forces and stresses, and our own optimiser moves the atoms and the cell, with the stress corrected for the finite cutoff. In our tests 14 of 17 magnets with up to four atoms gave a result, for 4 to 38 core-hours each, and most larger ones hadn't after three hours on 16 CPUs. Its stress missed its energy's slope by enough to move the volumes of elemental H, Mn and Fe by 4 to 5%, and its forces on Zr were noisy by up to 0.08 eV/Å. Two elements that it doesn't take here converged in it to energies that seem too low by over 0.1 eV per atom, and a compound could do the same.", "caveats": ["In our tests this functional took one or more elements, which it isn't run on, to energies that seem too low by over 0.1 eV per atom. A compound could do the same."]}, "structure": {"cell": {"a": 3.062, "c": 17.602}, "sites": [["Ti", "2a", 0, 0, 0], ["Ti", "4f", "1/3", "2/3", 0.1354], ["Si", "2b", 0, 0, 0.25], ["C", "4f", "1/3", "2/3", 0.5725]], "relaxed_in": "OFR2", "starting_structure": "a measured one from the Crystallography Open Database", "before_relaxation": {"space_group": "P6_3/mmc", "cell": {"a": 3.058, "c": 17.623}, "sites": [["Ti", "2a", 0, 0, 0], ["Ti", "4f", "1/3", "2/3", 0.1355], ["Si", "2b", 0, 0, 0.25], ["C", "4f", "1/3", "2/3", 0.5722]]}}, "values": {"volume_Å3_per_atom": 11.91, "density_g_per_cm3": 4.55, "formation_energy_eV_per_atom": -0.951, "band_gap_eV": 0.0, "magnetic_order": "none"}, "measured": ["Measured at an unlisted temperature: a = 3.058 Å and c = 17.623 Å (Kisi et al., Journal of Physics and Chemistry of Solids, 1998; COD 9009647). The relaxed volume is 0.1% larger. In the measured cell, the relaxed fractional coordinates put every atom within 0.01 Å of its measured place."], "notes_on_the_results": {"notes": ["Relaxed Ti₃SiC₂: space group P6_3/mmc, 12 atoms in the primitive cell, 11.91 Å³ per atom, 4.55 g/cm³", "Neighbours: Ti1 has 6 C at 2.18 Å and 12 Ti (6 at 2.97 and 6 at 3.06 Å) [TiC₆ octahedron]. Ti2 has 3 C at 2.09 Å, 3 Si at 2.68 Å and 9 Ti (3 at 2.97 and 6 at 3.06 Å). Si has 6 Ti at 2.68 Å. C has 6 Ti (3 at 2.09 and 3 at 2.18 Å) [CTi₆ octahedron, angles 88 to 94°]. The shortest Si–Si distance is 3.06 Å.", "Formation energy: −0.951 eV per atom, from hcp Ti (space group P6_3/mmc), Si (space group Fd-3m) and graphite (space group P6_3/mmc).", "Magnetism: no moments. No lower state came from starting with parallel spins.", "Band gap (OFR2): none, so it is a metal. The density of states at the Fermi level, averaged over about 0.1 eV, is 0.32 per eV per atom."]}, "run_times": {"this_calculation": ["VASP, OFR2 single point, 4 runs (12 atoms): from 3.1 min (36 k-points, spin-polarised, light settings) to 9.4 min (507 k-points) on 4 vCPUs (AMD EPYC), summing to 23 min.", "The learned potential PET-OMat, finite-difference Hessian to precondition DFT's relaxation, 2 runs (12 atoms): 11 to 13 s each on 4 vCPUs.", "VASP, OFR2 relaxation, 2 runs (12 atoms): 6.8 min (200 k-points, 4 steps) and 7.0 min (507 k-points, 3 steps) on 16 vCPUs (AMD EPYC).", "VASP, OFR2 single point with band energies (12 atoms, 507 k-points, bands at 90 k-points): 3.4 min on 16 vCPUs (Intel Xeon).", "Together these used 6.2 vCPU-hours."]}}